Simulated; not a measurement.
{"series": "Ca on Si's site in different crystals", "what_changes": "the host, in order of its band gap", "about": "These values are gathered from the members' own records, and the series may have further members that aren't given here. A pair of members is compared in the methods that have both. The methods disagree on it if two put it in opposite orders, each by more than any stated margin, and it's otherwise too close to tell if one is within that margin. Signs are counted likewise. A percentage is null where the mean size is within the margin. Agreement between methods doesn't show that they're right.", "quantities": [{"quantity": "the donor level, at which it stops being positive, in eV below the conduction-band bottom", "methods_and_checks": ["Each member is one guest atom in a supercell at one k-point, corrected for the cell's size, and usually by a larger cell in r²SCAN, which in narrow gaps has four. With VASP its structures were searched for in PBEsol and relaxed in r²SCAN, with rVV10 where that is named. The hybrids HSE06 and DD-RSH-CAM, in our DFT code, start mainly from those and from each other's, and r²SCAN's levels are set against HSE06's band edges, so the three aren't independent. Spin–orbit coupling is left out. Where an element has several sites, members may be on different ones. A value that isn't settled is left out, and the members' own records have further doubts. On 104 measured levels r²SCAN was 14% of the gap off on average, which passed our mark. It missed on 3d metals on a site and in Ge. On 105 measured levels HSE06 was 13% of the gap off on average, which passed our mark. It missed on 3d metals on a site, on interstitials and in Ge. On 98 measured levels DD-RSH-CAM was 16% of the gap off on average, which passed our mark. It missed on 3d metals on a site, on interstitials, in Ge, on single acceptors, on interstitial hydrogen and on 3d metals. The tests of the method as it's run here weren't blind: the calculation, and our rules for which values count, were refined after results on those cases had been seen, though nothing was fitted to them. In earlier blind tests against measurement, all three passed our mark on hydrogen and missed it on single donors, and r²SCAN passed it on 3d metals and missed it on single acceptors. A level in the gap is never negative, so the tally of signs says nothing here."], "members": [{"member": "GeSi3 (P-4m2)", "note": "None is counted, though there may be one, in r²SCAN. It isn't settled in HSE06 and DD-RSH-CAM."}, {"member": "GeSi (F-43m)", "r²SCAN": 0.85, "HSE06": 0.87, "DD-RSH-CAM": 0.8}, {"member": "Si (Fd-3m)", "r²SCAN": 0.61, "HSE06": 0.69, "DD-RSH-CAM": 0.66}, {"member": "SiC (F-43m)", "r²SCAN": 1.28, "HSE06": 1.51, "DD-RSH-CAM": 1.52}, {"member": "SiC (P6_3mc)", "r²SCAN": 2.37, "HSE06": 2.57, "DD-RSH-CAM": 2.58}, {"member": "Si2CN4 (Aea2)", "note": "It isn't settled in r²SCAN. In DD-RSH-CAM a state came from a start with a further trapped hole, which r²SCAN wasn't given.", "HSE06": 4.74, "DD-RSH-CAM": 6.03}, {"member": "Si3N4 (P6_3/m)", "note": "None is counted, though there may be one, in r²SCAN. It isn't settled in HSE06 and DD-RSH-CAM."}, {"member": "Si3N4 (P31c)", "note": "It is (+4/0) in DD-RSH-CAM. It isn't settled in r²SCAN and HSE06. In HSE06 a state came from a start with a further trapped hole, which r²SCAN wasn't given.", "DD-RSH-CAM": 5.9}, {"member": "Si2ON2 (Cmc2_1)", "note": "It isn't settled in r²SCAN and HSE06. In DD-RSH-CAM a state came from a start with a further trapped hole, which r²SCAN wasn't given.", "DD-RSH-CAM": 5.98}], "agreement": {"margin": 0.05, "all methods": {"on_each_member's_sign": {"agree": 5, "disagree": 0}, "on_each_pair's_order": {"agree": 10, "disagree": 0}}, "HSE06 against DD-RSH-CAM": {"on_each_member's_sign": {"agree": 5, "disagree": 0}, "on_each_pair's_order": {"agree": 10, "disagree": 0}, "mean_difference": -0.242, "mean_absolute_difference_as_percent_of_the_mean_size": 12.2, "mean_absolute_difference_in_changes_between_members_as_percent_of_their_mean_size": 22.0}, "r²SCAN against DD-RSH-CAM": {"on_each_member's_sign": {"agree": 4, "disagree": 0}, "on_each_pair's_order": {"agree": 6, "disagree": 0}, "mean_difference": -0.113, "mean_absolute_difference_as_percent_of_the_mean_size": 9.9, "mean_absolute_difference_in_changes_between_members_as_percent_of_their_mean_size": 15.9}}}, {"quantity": "the acceptor level, at which it turns negative, in eV above the valence-band top", "methods_and_checks": ["Each member is one guest atom in a supercell at one k-point, corrected for the cell's size, and usually by a larger cell in r²SCAN, which in narrow gaps has four. With VASP its structures were searched for in PBEsol and relaxed in r²SCAN, with rVV10 where that is named. The hybrids HSE06 and DD-RSH-CAM, in our DFT code, start mainly from those and from each other's, and r²SCAN's levels are set against HSE06's band edges, so the three aren't independent. Spin–orbit coupling is left out. Where an element has several sites, members may be on different ones. A value that isn't settled is left out, and the members' own records have further doubts. On 104 measured levels r²SCAN was 14% of the gap off on average, which passed our mark. It missed on 3d metals on a site and in Ge. On 105 measured levels HSE06 was 13% of the gap off on average, which passed our mark. It missed on 3d metals on a site, on interstitials and in Ge. On 98 measured levels DD-RSH-CAM was 16% of the gap off on average, which passed our mark. It missed on 3d metals on a site, on interstitials, in Ge, on single acceptors, on interstitial hydrogen and on 3d metals. The tests of the method as it's run here weren't blind: the calculation, and our rules for which values count, were refined after results on those cases had been seen, though nothing was fitted to them. In earlier blind tests against measurement, all three passed our mark on hydrogen and missed it on single donors, and r²SCAN passed it on 3d metals and missed it on single acceptors. A level in the gap is never negative, so the tally of signs says nothing here."], "members": [{"member": "GeSi3 (P-4m2)", "note": "It isn't settled in r²SCAN.", "HSE06": 0.4, "DD-RSH-CAM": 0.42}, {"member": "GeSi (F-43m)", "r²SCAN": 0.54, "HSE06": 0.47, "DD-RSH-CAM": 0.44}, {"member": "Si (Fd-3m)", "r²SCAN": 0.68, "HSE06": 0.6, "DD-RSH-CAM": 0.59}, {"member": "SiC (F-43m)", "r²SCAN": 1.44, "HSE06": 1.24, "DD-RSH-CAM": 1.43}, {"member": "SiC (P6_3mc)", "r²SCAN": 1.28, "HSE06": 1.0, "DD-RSH-CAM": 1.18}, {"member": "Si2CN4 (Aea2)", "note": "It isn't settled in r²SCAN. In DD-RSH-CAM a state came from a start with a further trapped hole, which r²SCAN wasn't given.", "HSE06": 1.24, "DD-RSH-CAM": 2.26}, {"member": "Si3N4 (P6_3/m)", "r²SCAN": 1.23, "HSE06": 1.01, "DD-RSH-CAM": 1.72}, {"member": "Si3N4 (P31c)", "note": "It isn't settled in r²SCAN. In HSE06 a state came from a start with a further trapped hole, which r²SCAN wasn't given.", "HSE06": 1.04, "DD-RSH-CAM": 1.78}, {"member": "Si2ON2 (Cmc2_1)", "note": "It isn't settled in r²SCAN. In DD-RSH-CAM a state came from a start with a further trapped hole, which r²SCAN wasn't given.", "HSE06": 1.49, "DD-RSH-CAM": 2.57}], "agreement": {"margin": 0.05, "all methods": {"on_each_member's_sign": {"agree": 9, "disagree": 0}, "on_each_pair's_order": {"agree": 29, "disagree": 2, "too_close_to_tell": 5}}, "DD-RSH-CAM against HSE06": {"on_each_member's_sign": {"agree": 9, "disagree": 0}, "on_each_pair's_order": {"agree": 29, "disagree": 2, "too_close_to_tell": 5}, "mean_difference": 0.433, "mean_absolute_difference_as_percent_of_the_mean_size": 46.9, "mean_absolute_difference_in_changes_between_members_as_percent_of_their_mean_size": 118.9}, "r²SCAN against HSE06": {"on_each_member's_sign": {"agree": 5, "disagree": 0}, "on_each_pair's_order": {"agree": 9, "disagree": 0, "too_close_to_tell": 1}, "mean_difference": 0.17, "mean_absolute_difference_as_percent_of_the_mean_size": 19.7, "mean_absolute_difference_in_changes_between_members_as_percent_of_their_mean_size": 28.7}}}, {"quantity": "formation energy from the elements at 0 K, with the Fermi level in mid-gap, in eV", "methods_and_checks": ["The guest comes from its element at 0 K, and any atom that it replaces returns to its own, so no compound limits their chemical potentials. The Fermi level is in the middle of HSE06's gap, and each method has its own lowest charge there. The elements have r²SCAN's structures and magnetic orders in each method, but for weak moments and moves worth under 0.05 eV, and any change that r²SCAN found in a larger supercell is added in each. Unless it's noted otherwise, the r²SCAN and rev-vdW-DF2 values are VASP's, shifted by our DFT code's difference from it on single points in r²SCAN. The HSE06 value comes from the same code and supercells as its levels, with no dispersion forces. The rev-vdW-DF2 value comes from single points in VASP on r²SCAN's structures and spins, at each charge within 0.5 eV of the lowest in r²SCAN. HSE06's and rev-vdW-DF2's formation energies haven't been checked against measurements."], "members": [{"member": "GeSi (F-43m)", "r²SCAN": 2.25, "HSE06": 2.55, "rev-vdW-DF2": 1.73}, {"member": "Si (Fd-3m)", "r²SCAN": 3.08, "HSE06": 3.4, "rev-vdW-DF2": 2.67}, {"member": "SiC (F-43m)", "r²SCAN": 6.13, "HSE06": 6.64, "rev-vdW-DF2": 6.1}, {"member": "SiC (P6_3mc)", "note": "The charge in mid-gap is −1 in r²SCAN, −2 in HSE06, −1 in rev-vdW-DF2.", "r²SCAN": 5.48, "HSE06": 5.77, "rev-vdW-DF2": 5.27}, {"member": "Si2CN4 (Aea2)", "note": "In DD-RSH-CAM a state came from a start with a further trapped hole, which r²SCAN wasn't given.", "r²SCAN": 1.95, "HSE06": 2.21, "rev-vdW-DF2": 1.5}, {"member": "Si3N4 (P6_3/m)", "r²SCAN": 3.52, "HSE06": 3.56, "rev-vdW-DF2": 3.28}, {"member": "ZrSiO4 (I4_1/amd)", "r²SCAN": 5.4, "HSE06": 5.53, "rev-vdW-DF2": 4.94}, {"member": "Si3N4 (P31c)", "note": "In HSE06 a state came from a start with a further trapped hole, which r²SCAN wasn't given.", "r²SCAN": 3.31}, {"member": "Si2ON2 (Cmc2_1)", "note": "In DD-RSH-CAM a state came from a start with a further trapped hole, which r²SCAN wasn't given.", "r²SCAN": 3.67, "HSE06": 3.84, "rev-vdW-DF2": 3.06}], "agreement": {"margin": 0.1, "all methods": {"on_each_member's_sign": {"agree": 8, "disagree": 0}, "on_each_pair's_order": {"agree": 26, "disagree": 1, "too_close_to_tell": 1}}, "HSE06 against r²SCAN": {"on_each_member's_sign": {"agree": 8, "disagree": 0}, "on_each_pair's_order": {"agree": 27, "disagree": 0, "too_close_to_tell": 1}, "mean_difference": 0.252, "mean_absolute_difference_as_percent_of_the_mean_size": 6.4, "mean_absolute_difference_in_changes_between_members_as_percent_of_their_mean_size": 8.9}, "rev-vdW-DF2 against r²SCAN": {"on_each_member's_sign": {"agree": 8, "disagree": 0}, "on_each_pair's_order": {"agree": 26, "disagree": 1, "too_close_to_tell": 1}, "mean_difference": -0.366, "mean_absolute_difference_as_percent_of_the_mean_size": 9.3, "mean_absolute_difference_in_changes_between_members_as_percent_of_their_mean_size": 12.0}}}]}